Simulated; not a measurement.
{"formula": "BaHgSnS4", "space_group": "Ama2", "property": "refractive index and optical absorption", "method": {"name": "r²SCAN+rVV10 by independent particles, moved to HSE06's gap, without excitons, local fields, phonons or spin–orbit coupling", "program": "dft", "known_error": "In our tests on 54 crystals with direct gaps over 1.2 eV, it missed the refractive index measured below the gap by 3% on average, while Abbe numbers were about a quarter too high, and absorption near the edge was often only half the measured."}, "notes": ["If p, d or f levels of Hg form a band edge, spin–orbit coupling mixes them, which can shrink the spread between polarisations.", "The onsets share the error of HSE06's gap. In our tests on 150 semiconductors to which it gave 1 to 4 eV, HSE06 missed the measured gap by 0.3 eV on average, and was up to about 1 eV too narrow in ionic ones.", "The remaining notes are on the crystal's structure and ground state.", "A measured crystal that otherwise matches it is reported with a distortion to a lower symmetry, which the calculated one lacks.", "The gap in r²SCAN+rVV10 is typically 20 to 30% too narrow, by our tests."], "structure": {"cell": {"a": 10.829, "b": 10.831, "c": 6.663}, "sites": [["Ba", "4a", 0, 0, 0], ["Hg", "4b", 0.25, 0.1749, 0.45], ["Sn", "4b", 0.25, 0.2875, 0.9853], ["S", "4b", 0.25, 0.0959, 0.7913], ["S", "4b", 0.25, 0.4477, 0.747], ["S", "8c", 0.079, 0.2658, 0.2151]], "relaxed_in": "r²SCAN+rVV10", "starting_structure": "a calculated one from the Materials Project"}, "values": {"refractive_index_at_long_wavelengths": 2.34, "electronic_permittivity": 5.48, "refractive_index_at_589_nm": 2.48, "refractive_index_at_589_nm_by_polarisation": {"along a": 2.4, "along b": 2.42, "along c": 2.62}, "birefringence_at_long_wavelengths": 0.187, "birefringence_at_589_nm": 0.214, "abbe_number": 12, "onset_of_direct_absorption_at_1_per_μm_eV": 3.05, "onset_above_band_gap_eV": 0.13, "onset_of_direct_absorption_at_10_per_μm_eV": 3.54, "direct_absorption_at_589_nm_per_μm": 0, "efficiency_of_an_ideal_solar_cell_0.5_μm_thick_by_direct_absorption_percent": 4.0}, "ground_state": {"method": "r²SCAN+rVV10", "program": "dft", "energy_above_hull_meV_per_atom": 4, "magnetic_order": "none"}, "notes_on_the_results": {"notes": ["Every transition is moved up by 0.63 eV, which makes the least direct gap 2.94 eV, as in HSE06. That is also its band gap, to within 0.02 eV.", "The transition across r²SCAN+rVV10's least direct gap, at Γ, is allowed: its Kane energy 2|p|²/m is 1.64 eV, as a mean over polarisations (4.9 along a, 0.00 along b and 0.00 along c).", "Some polarisation reaches 1 per μm at 2.95 eV, and at 3.33 eV all of them do, a spread of 0.38 eV. By axis, it is first reached at 2.95 eV along a, 3.31 eV along b and 3.33 eV along c.", "Up to 10 eV, the mean ε₂, smoothed, has peaks of 7.0 at 4.5 eV and 8.0 at 6.3 eV.", "Sunlight (AM1.5G) offers 2.3 mA/cm² above the band gap of 2.92 eV, of which a film 500 nm thick on a mirror, with no reflection at its front, absorbs 1.7. With only the radiative loss of a perfect absorber with that gap, a film's efficiency would be 4.0%."]}, "run_times": {"this_property": ["HSE06 single point with band energies (14 atoms, 32 k-points, bands at 1 k-point): 42 s on 16 vCPUs (AMD EPYC).", "r²SCAN+rVV10 single point with independent-particle optics, 2 runs (14 atoms, 48 k-points): 44 s (1 k-point for the optics, 36 empty bands) and 7.7 min (80 empty bands) on 4 vCPUs (AMD EPYC).", "Together these used 45 vCPU-minutes."]}}